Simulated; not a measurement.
{"formula": "Na2TiWO6", "space_group": "P4mm", "property": "Bader charges", "method": {"name": "r²SCAN, with Bader's analysis of the density", "program": "our DFT code", "known_error": "In our tests on over 100 crystals, our DFT code's and VASP's mean charges of an element differed by 0.01 e in the median, and by about 0.3 e at most, in perchlorates, where our DFT code's match a calculation with all the electrons."}, "notes": ["A Bader charge is not an oxidation state: in a salt it's usually smaller, and in an alloy it also counts how the atoms share the space.", "Our own script averages the atoms' charges, and gives any maximum of the density on a bond between two like atoms of a non-metal or metalloid to those atoms.", "The values leave out spin–orbit coupling.", "The remaining notes are on the crystal's structure and ground state.", "The gap in r²SCAN is typically 20 to 30% too narrow, by our tests."], "values": {"mean_charges_e": {"Na": 0.9, "Ti": 2.34, "W": 3.15, "O": -1.22}, "mean_basin_volumes_Å3": {"Na": 8.5, "Ti": 6.9, "W": 8.6, "O": 14.0}}, "structure": {"cell": {"a": 5.42, "c": 3.96}, "sites": [["Na", "2c", 0.5, 0, 0], ["Ti", "1a", 0, 0, 0.5217], ["W", "1b", 0.5, 0.5, 0.5221], ["O", "1a", 0, 0, 0.0795], ["O", "1b", 0.5, 0.5, 0.066], ["O", "4d", 0.2555, 0.2555, 0.5758]], "relaxed_in": "r²SCAN", "starting_structure": "a calculated one from the Alexandria database"}, "ground_state": {"method": "r²SCAN", "program": "our DFT code", "energy_above_hull_meV_per_atom": 38, "magnetic_order": "none"}, "run_times": {"this_property": ["Our DFT code, r²SCAN single point with Bader charges (10 atoms, 300 k-points): 21 s on 4 vCPUs (Intel Xeon)."]}}